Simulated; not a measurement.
{"formula": "C16H10Fe2N2O5S", "space_group": "P-1", "property": "electric field gradients and quadrupole couplings", "method": {"name": "r²SCAN+rVV10", "program": "dft", "known_error": "In our tests on 74 crystals, 83 quadrupole couplings of various elements lay typically 10% from the measured ones, and within 25% four times in five, though small ones can be far off."}, "notes": ["The gradients are for atoms at rest. Vzz is the tensor's principal value of largest size. A coupling is the size of eQVzz/h, for the isotope's tabulated quadrupole moment Q (Stone, IAEA, INDC(NDS)-0833, 2021). A site's number counts its element's sites in the structure's order.", "Our tests had no ²H, and no ¹⁴N in a molecule. Where water or a CH₃, NH₃ or NH₄ group turns, a measured coupling is an average, and can be far smaller.", "The remaining notes are on the crystal's structure and ground state.", "In a crystal of molecules, the gap in r²SCAN+rVV10 was typically 35 to 45% narrower than by G₀W₀ in our tests."], "caution": "Some of these results are doubtful; see the notes after them.", "values": {"sites": {"N1": {"Vzz_1e21_V_per_m2": -4.18, "asymmetry": 0.03, "Vzz_axis": "at 67° to its shortest bond (to C)", "isotope": "14N", "quadrupole_coupling_size_MHz": 2.06, "highest_NQR_line_MHz": 1.56}, "N2": {"Vzz_1e21_V_per_m2": -4.74, "asymmetry": 0.04, "Vzz_axis": "at 56° to its shortest bond (to C)", "isotope": "14N", "quadrupole_coupling_size_MHz": 2.34, "highest_NQR_line_MHz": 1.78}, "H1": {"Vzz_1e21_V_per_m2": 2.82, "asymmetry": 0.03, "isotope": "2H", "quadrupole_coupling_size_MHz": 0.195, "highest_NQR_line_MHz": 0.148}, "H2": {"Vzz_1e21_V_per_m2": 2.86, "asymmetry": 0.08, "isotope": "2H", "quadrupole_coupling_size_MHz": 0.198, "highest_NQR_line_MHz": 0.153}, "H3": {"Vzz_1e21_V_per_m2": 2.81, "asymmetry": 0.08, "isotope": "2H", "quadrupole_coupling_size_MHz": 0.194, "highest_NQR_line_MHz": 0.149}, "H4": {"Vzz_1e21_V_per_m2": 2.68, "asymmetry": 0.04, "isotope": "2H", "quadrupole_coupling_size_MHz": 0.185, "highest_NQR_line_MHz": 0.141}, "H5": {"Vzz_1e21_V_per_m2": 2.87, "asymmetry": 0.06, "isotope": "2H", "quadrupole_coupling_size_MHz": 0.198, "highest_NQR_line_MHz": 0.152}, "H6": {"Vzz_1e21_V_per_m2": 2.86, "asymmetry": 0.06, "isotope": "2H", "quadrupole_coupling_size_MHz": 0.198, "highest_NQR_line_MHz": 0.151}, "H7": {"Vzz_1e21_V_per_m2": 2.84, "asymmetry": 0.03, "isotope": "2H", "quadrupole_coupling_size_MHz": 0.196, "highest_NQR_line_MHz": 0.149}, "H8": {"Vzz_1e21_V_per_m2": 2.87, "asymmetry": 0.07, "isotope": "2H", "quadrupole_coupling_size_MHz": 0.198, "highest_NQR_line_MHz": 0.152}, "H9": {"Vzz_1e21_V_per_m2": 2.85, "asymmetry": 0.07, "isotope": "2H", "quadrupole_coupling_size_MHz": 0.197, "highest_NQR_line_MHz": 0.151}, "H10": {"Vzz_1e21_V_per_m2": 2.74, "asymmetry": 0.04, "isotope": "2H", "quadrupole_coupling_size_MHz": 0.19, "highest_NQR_line_MHz": 0.144}, "Fe1": {"Vzz_1e21_V_per_m2": 7.47, "asymmetry": 0.4}, "Fe2": {"Vzz_1e21_V_per_m2": 3.27, "asymmetry": 0.35}, "C1": {"Vzz_1e21_V_per_m2": -2.83, "asymmetry": 0.91}, "C2": {"Vzz_1e21_V_per_m2": 2.78, "asymmetry": 0.04}, "C3": {"Vzz_1e21_V_per_m2": 3.71, "asymmetry": 0.08}, "C4": {"Vzz_1e21_V_per_m2": -6.4, "asymmetry": 0.06}, "C5": {"Vzz_1e21_V_per_m2": -6.5, "asymmetry": 0.05}, "C6": {"Vzz_1e21_V_per_m2": -2.8, "asymmetry": 0.85}, "C7": {"Vzz_1e21_V_per_m2": 3.68, "asymmetry": 0.87}, "C8": {"Vzz_1e21_V_per_m2": 3.01, "asymmetry": 0.04}, "C9": {"Vzz_1e21_V_per_m2": 2.69, "asymmetry": 0.05}, "C10": {"Vzz_1e21_V_per_m2": -2.44, "asymmetry": 0.99}, "C11": {"Vzz_1e21_V_per_m2": 1.99, "asymmetry": 0.39}, "C12": {"Vzz_1e21_V_per_m2": 3.87, "asymmetry": 0.0}, "C13": {"Vzz_1e21_V_per_m2": 2.75, "asymmetry": 0.18}, "C14": {"Vzz_1e21_V_per_m2": -6.48, "asymmetry": 0.17}, "C15": {"Vzz_1e21_V_per_m2": -6.82, "asymmetry": 0.07}, "C16": {"Vzz_1e21_V_per_m2": -6.6, "asymmetry": 0.05}, "O1": {"Vzz_1e21_V_per_m2": 1.58, "asymmetry": 0.58, "isotope": "17O", "quadrupole_coupling_size_MHz": 0.98, "highest_NQR_line_MHz": 0.278}, "O2": {"Vzz_1e21_V_per_m2": 1.31, "asymmetry": 0.38, "isotope": "17O", "quadrupole_coupling_size_MHz": 0.81, "highest_NQR_line_MHz": 0.237}, "O3": {"Vzz_1e21_V_per_m2": 1.12, "asymmetry": 0.72, "isotope": "17O", "quadrupole_coupling_size_MHz": 0.696, "highest_NQR_line_MHz": 0.193}, "O4": {"Vzz_1e21_V_per_m2": -0.71, "asymmetry": 0.54, "isotope": "17O", "quadrupole_coupling_size_MHz": 0.437, "highest_NQR_line_MHz": 0.125}, "O5": {"Vzz_1e21_V_per_m2": 1.09, "asymmetry": 0.24, "isotope": "17O", "quadrupole_coupling_size_MHz": 0.673, "highest_NQR_line_MHz": 0.2}, "S": {"Vzz_1e21_V_per_m2": 15.5, "asymmetry": 0.65, "isotope": "33S", "quadrupole_coupling_size_MHz": 26.0, "highest_NQR_line_MHz": 13.9}}}, "structure": {"cell": {"a": 8.841, "b": 9.099, "c": 11.464, "alpha": 102.63, "beta": 102.1, "gamma": 107.34}, "sites": [["N", "2i", 0.0692, 0.036, 0.3179], ["N", "2i", 0.1784, 0.3743, 0.1532], ["H", "2i", 0.0741, 0.693, 0.4599], ["H", "2i", 0.1112, 0.5438, 0.2608], ["H", "2i", 0.1821, 0.0327, 0.7013], ["H", "2i", 0.1534, 0.107, 0.9241], ["H", "2i", 0.1924, 0.263, 0.6163], ["H", "2i", 0.1867, 0.7455, 0.1504], ["H", "2i", 0.3023, 0.6808, 0.9712], ["H", "2i", 0.3323, 0.8703, 0.4357], ["H", "2i", 0.3312, 0.4123, 0.912], ["H", "2i", 0.367, 0.1806, 0.0027], ["Fe", "2i", 0.1095, 0.2142, 0.2448], ["Fe", "2i", 0.3858, 0.1677, 0.3093], ["C", "2i", 0.0721, 0.06, 0.6712], ["C", "2i", 0.0761, 0.1867, 0.6224], ["C", "2i", 0.0719, 0.7893, 0.4188], ["C", "2i", 0.0997, 0.8148, 0.8121], ["C", "2i", 0.1611, 0.3621, 0.3882], ["C", "2i", 0.1614, 0.5192, 0.1836], ["C", "2i", 0.2136, 0.0126, 0.3524], ["C", "2i", 0.2037, 0.6316, 0.1213], ["C", "2i", 0.2167, 0.8892, 0.4061], ["C", "2i", 0.2376, 0.3381, 0.0555], ["C", "2i", 0.2461, 0.1743, 0.0149], ["C", "2i", 0.2678, 0.5956, 0.0224], ["C", "2i", 0.2841, 0.4468, 0.9895], ["C", "2i", 0.4508, 0.2778, 0.4682], ["C", "2i", 0.4848, 0.6759, 0.7345], ["C", "2i", 0.4959, 0.0366, 0.2975], ["O", "2i", 0.1892, 0.4623, 0.4799], ["O", "2i", 0.2388, 0.832, 0.8414], ["O", "2i", 0.4015, 0.5767, 0.7644], ["O", "2i", 0.441, 0.0577, 0.7107], ["O", "2i", 0.4925, 0.3453, 0.5737], ["S", "2i", 0.1956, 0.0566, 0.1189]], "relaxed_in": "r²SCAN+rVV10", "starting_structure": "a measured one from the Crystallography Open Database"}, "ground_state": {"method": "r²SCAN+rVV10", "program": "dft", "energy_above_hull_meV_per_atom": 289, "magnetic_order": "none"}, "notes_on_the_results": {"notes": ["By Löwdin's projections, N1's p orbital along the axis of Vzz holds 1.45 electrons, and the two across it 1.23 each on average; N2's p orbital along the axis of Vzz holds 1.47 electrons, and the two across it 1.21 each on average. These counts move charge from anions to cations, so they compare only between sites with like neighbours, and to about 0.03 electron. In our tests such counts followed large changes of a gradient, but not always those of about 10%.", "Where the asymmetry is near 1, Vzz's sign and axis say little.", "The remaining notes are on the crystal's structure and ground state.", "Its volume ends 8% smaller than in the measured structure from which it began. The calculation leaves out thermal and zero-point expansion."]}, "run_times": {"this_property": ["r²SCAN+rVV10 single point with electric field gradients (72 atoms, 60 k-points): 2.5 min on 16 vCPUs (Intel Xeon).", "r²SCAN+rVV10 single point (72 atoms, 60 k-points): 2.1 min on 16 vCPUs (Intel Xeon).", "Together these used 74 vCPU-minutes."]}}